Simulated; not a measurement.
{"molecule": "SnF4", "what": "The cross section and rate for the ionisation of tin tetrafluoride by electrons, with its polarisability, in the gas", "formula": "F4Sn", "about": "Each species is calculated as one molecule in vacuum, in its lowest form found. Molecules are chosen to fill series, and some have never been made.", "series": ["The ions of MF4, in the gas", "The ions of SnF3X, in the gas", "The ions of SnX4, in the gas", "The ions of SnH₄₋ₙFₙ, in the gas", "The ions of SnMe₄₋ₙFₙ, in the gas", "The ions of SnFₙ, in the gas", "The ions of SnF₄₋ₙClₙ, in the gas", "The ions of SnF₄₋ₙBrₙ, in the gas", "The ions of SnF₄₋ₙIₙ, in the gas", "The ions of SnF₄₋ₙ(NH2)ₙ, in the gas", "The ions of SnF₄₋ₙ(OH)ₙ, in the gas"], "method": {"structure": "The lowest form found of the neutral, a singlet, from starts that the learned potential OrbMol-v2 proposed. It was relaxed in ωB97X-D3(BJ), in PySCF.", "cross_section": "The binary-encounter-Bethe (BEB) model of Kim and Rudd (Phys. Rev. A 50, 3954), a formula with no fitted constant, on the binding and kinetic energies of Hartree–Fock orbitals from PySCF 2.15.1. Those are in def2-TZVP. The level with the largest share (83%) of the orbital that ωB97X-D3(BJ)'s ion lacks is moved to ωB97M-V's vertical ionisation energy, as is any that lies above that, and the others keep Hartree–Fock's energies, which are often too deep. The rates depend strongly on those levels, so they're rougher than the peak. It's the total over all the ions that a collision gives, but leaves out excitation followed by autoionisation. Orbitals of like energies are listed together. Atoms beyond Ne have that basis uncontracted, and SBKJC core potentials, after Huo and Kim (Chem. Phys. Lett. 319, 576). Ionisation from those cores is left out.", "on_G₀W₀'s_levels": "The same sum, on ωB97X-D3(BJ)'s orbitals in that basis, with their binding energies from PySCF's G₀W₀ (density-fitted, by analytic continuation), and with no level moved. Each estimates a band of the photoelectron spectrum, without spin–orbit coupling, though beyond about 20 eV a real band often breaks up into satellites. Levels that DFT puts deeper than 40 eV only keep DFT's energies, and are marked so. A level's make-up is Löwdin's, in the free atoms' orbitals.", "dipole_and_polarisability": "ωB97M-V without its VV10 term, in PySCF, with all electrons in x2c-TZVPPall and diffuse functions. The polarisability is the electronic part alone, from the dipole in small static fields."}, "checks_against_measurements": ["On 13 measured peak cross sections of main-group molecules (etchants, CO2 and halides of Si, Ga, Ge and Sn), BEB on Hartree–Fock's levels is off by a mean of 1.54 Å² (20.6%), and it misses the limits that were set beforehand (20% in values, 50% in their differences, and 85% of those with the right sign). Its mean signed error is -9.8%, and its largest is 3.71 Å². Its differences between related molecules are 38% off, and 10 of the 11 that are clearly not zero have the right sign. On those 13, BEB on G₀W₀'s levels is off by 22.7%, and misses the limits too. On 7 more (alcohols, oxides of nitrogen and C2H2), which are too few to judge, the two are off by 12.5% and 20.6%, or 16.1% and 19.5% with a rough value for SiMe4.", "The rates, and the cross sections away from the peak, aren't checked.", "On 240 measured photoelectron bands up to 20 eV, of 50 small closed-shell molecules with no metal (matched in order), G₀W₀ is off by a mean of 0.24 eV (1.6%) and at most 1.0 eV, which passes the limit of 3% that was set beforehand. On 58 measured first bands of closed shells, many with heavy atoms, G₀W₀ is off by a mean of 0.15 eV (1.3%) and at most 0.5 eV, which passes the limit of 3% that was set beforehand. Radicals' aren't checked.", "On 16 measured polarisabilities (of hydrides, halides, three metallocenes and OsO4), ωB97M-V is off by a mean of 0.31 Å³ (3.6%), which passes the limit of 6% that was set beforehand, as do its trends. It had no case like this one, so this counts as unchecked."], "vertical_ionisation_energy_eV": {"ωB97M-V": 15.33, "PBE0-D3(BJ)": 14.77, "r²SCAN-D4": 14.17, "B2GP-PLYP-D3(BJ)": 15.54, "CCSD(T)": 15.66}, "Hartree–Fock_orbitals_[binding_eV,kinetic_eV,electrons]": [[17.9, 83.6, 6, "moved to the ionisation energy"], [18.2, 83.6, 10], [19.2, 74.5, 6], [21.7, 62.7, 2], [43.1, 104.2, 8], [716.1, 1013.5, 8]], "BEB_cross_section_Å²": {"20 eV": 0.566, "30 eV": 2.63, "50 eV": 4.95, "70 eV": 5.99, "100 eV": 6.52, "200 eV": 6.07, "500 eV": 4.05, "1000 eV": 2.59}, "its_peak": {"eV": 116, "Å²": 6.56}, "BEB_rate_coefficient_for_Maxwellian_electrons_m³_per_s": {"kT = 2 eV": {"value": 9.5e-18, "with_the_methods'_highest_and_lowest_ionisation_energies": [8.3e-18, 1.6e-17]}, "kT = 3 eV": {"value": 2e-16, "with_the_methods'_highest_and_lowest_ionisation_energies": [1.8e-16, 2.7e-16]}, "kT = 5 eV": {"value": 2.7e-15, "with_the_methods'_highest_and_lowest_ionisation_energies": [2.6e-15, 3.2e-15]}, "kT = 10 eV": {"value": 2.4e-14, "with_the_methods'_highest_and_lowest_ionisation_energies": [2.4e-14, 2.7e-14]}}, "on_G₀W₀'s_levels": {"G₀W₀_levels_[binding_eV,kinetic_eV,electrons,make-up]": [[16.0, 84.9, 16, "99% F 2p"], [17.3, 74.7, 6, "89% F 2p"], [19.8, 61.7, 2, "69% F 2p, 22% Sn 5s"], [37.1, 104.7, 8, "91% F 2s"], [674.3, 1012.9, 8, "100% F 1s", "DFT's"]], "BEB_cross_section_Å²": {"20 eV": 0.943, "30 eV": 3.29, "50 eV": 5.82, "70 eV": 6.91, "100 eV": 7.41, "200 eV": 6.8, "500 eV": 4.49, "1000 eV": 2.86}, "its_peak": {"eV": 112, "Å²": 7.44}, "BEB_rate_coefficient_for_Maxwellian_electrons_m³_per_s": {"kT = 2 eV": 1.4e-17, "kT = 3 eV": 2.9e-16, "kT = 5 eV": 3.6e-15, "kT = 10 eV": 3.1e-14}, "agreement": "Its first level, at 15.86 eV, is 3% above ωB97M-V's vertical ionisation energy without its spin–orbit shift. Its peak is 13% above that on Hartree–Fock's levels, and its rate at kT = 3 eV is 46% above theirs."}, "in_ωB97M-V": {"dipole_moment_D": 0.01, "mean_polarisability_Å³": 4.96}, "atoms_in_ωB97X-D3(BJ)_Å": "Sn 0.000 0.000 0.000; F -1.340 -0.125 -1.311; F -0.674 0.909 1.499; F 1.472 0.939 -0.695; F 0.541 -1.726 0.506", "run_times": ["ωB97X-D3(BJ) relaxations of a neutral species, with its vibrations, and its single points in four functionals and with spin–orbit coupling, and its ions at that structure, its Hartree–Fock orbitals and its dipole in small fields, in PySCF (5 atoms): 613 s on 4 vCPUs (AMD EPYC).", "ωB97X-D3(BJ) single points of a neutral and its cation, with the neutral's Hartree–Fock orbitals and G0W0 levels, in PySCF (5 atoms): 67 s on 4 vCPUs (Intel Xeon)."]}